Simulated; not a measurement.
{"material": "amorphous B₀.₉Al₀.₁N₁ on GaN", "family": "amorphous insulators on GaN and silicon carbide", "design": {"channel": "GaN", "host": "B", "guest": "Al", "share": 0.1, "nitrogen": 1}, "what": "one periodic stack of amorphous B₀.₉Al₀.₁N₁ and GaN(0001), with two interfaces", "formula": "Al8Ga120B75H18N209", "method": "Quenched from the melt with the learned potential PET-MAD, and partly relaxed in r²SCAN with the channel's inner planes held. The barriers use this stack's line-up, HSE06 edges for the channel, and dielectric-dependent PBE0 edges for the vibrating glass. The channel is two mirrored halves, whose backs are capped with hydrogen and face each other across a gap.", "check_against_measurements": {"summary": "Barriers for holes were compared with 18 photoemission values from three groups, mostly of simple oxides on GaN. A change of insulator within one group's values was 0.63 eV off, against 1.03 eV for predicting no change, but among the metal oxides alone it was hardly better than predicting no change. Barriers for electrons failed the same check (1.6 eV off, no better than no change), and oxynitrides, the interface's own dipole and the other properties are unchecked.", "properties": {"barrier for holes": {"bar": "missed, with an error in a change of 0.63 eV, where 0.5 was allowed and predicting no change gives 1.03", "least_change_taken_as_resolved": "0.65 eV"}}, "failed": {"barrier for electrons": "an error in a change of 1.63 eV, against a bar of 0.50 and 1.60 for predicting no change"}}, "known_limit": "Against 12 measured cases on GaN and SiC, ten of this method's conduction edges were within about 0.8 eV, as often high as low. MgO's was about 3 eV too low, and that of an oxide of Al and Ti 1.5 eV too high. So a change in the barrier for electrons between insulators was no better than predicting none.", "caveats": ["By our own rule, a cell is partly crystallised if its cations' strongest Bragg peak is over half a perfect crystal's. Glassy ones have 0.15 to 0.4 of it, and some lie between.", "The hybrid's gaps of these glasses can miss those of real films by about 2 eV either way. Silica's is 9.9 eV against a measured 8.9 (Afanas'ev and Stesmans, 2000), and MgO's barriers on GaN are 2.3 eV for holes and 0.1 for electrons, against a measured 1.2 and 2.8 (Supardan and colleagues, 2019)."], "quench_ps": 13.8, "partly_crystallised": false, "strongest_bragg_peak_of_the_cations": 0.124, "barriers_ev": {"electrons": null, "holes": null}, "r2scan_gap_at_one_k_point_ev": 0.186, "largest_force_left_ev_angstrom": 0.125, "structure_from_learned_potential": {"lattice_angstrom": [[9.567, 5.524, 0.0], [-9.567, 5.524, 0.0], [0.0, 0.0, 47.273]], "sites_fractional": [["Ga", 0.9929, 0.4933, 0.5916], ["Ga", 0.1674, 0.832, 0.5876], ["Ga", 0.001, 0.0033, 0.5932], ["Ga", 0.1761, 0.3356, 0.5917], ["Ga", 0.3393, 0.6731, 0.5945], ["Ga", 0.33, 0.1558, 0.5949], ["Ga", 0.5013, 0.495, 0.5898], ["Ga", 0.6653, 0.8334, 0.5915], ["Ga", 0.5099, 0.0091, 0.5939], ["Ga", 0.6606, 0.3216, 0.5934], ["Ga", 0.8262, 0.656, 0.5945], ["Ga", 0.8435, 0.1662, 0.5945], ["N", 0.1644, 0.6618, 0.5813], ["N", 0.3355, 0.995, 0.5786], ["N", 0.169, 0.1639, 0.5795], ["N", 0.3388, 0.5075, 0.5792], ["N", 0.5007, 0.8386, 0.5792], ["N", 0.4953, 0.3211, 0.5795], ["N", 0.6688, 0.6663, 0.5795], ["N", 0.8351, 0.9983, 0.5798], ["N", 0.6794, 0.1678, 0.5796], ["N", 0.8286, 0.4944, 0.579], ["N", 0.996, 0.829, 0.5824], ["N", 0.0073, 0.3346, 0.5797], ["Ga", 0.167, 0.6647, 0.538], ["Ga", 0.3356, 0.0013, 0.5376], ["Ga", 0.1677, 0.1664, 0.5383], ["Ga", 0.3339, 0.5015, 0.538], ["Ga", 0.4997, 0.8344, 0.5383], ["Ga", 0.4993, 0.3306, 0.5382], ["Ga", 0.6674, 0.6671, 0.538], ["Ga", 0.8335, 0.0005, 0.5383], ["Ga", 0.6686, 0.1668, 0.5385], ["Ga", 0.8321, 0.499, 0.538], ["Ga", 0.9978, 0.8327, 0.5383], ["Ga", 0.0004, 0.3327, 0.5382], ["N", 0.0, 0.5, 0.525], ["N", 0.1667, 0.8333, 0.525], ["N", 0.0, 0.0, 0.525], ["N", 0.1667, 0.3333, 0.525], ["N", 0.3333, 0.6667, 0.525], ["N", 0.3333, 0.1667, 0.525], ["N", 0.5, 0.5, 0.525], ["N", 0.6667, 0.8333, 0.525], ["N", 0.5, 0.0, 0.525], ["N", 0.6667, 0.3333, 0.525], ["N", 0.8333, 0.6667, 0.525], ["N", 0.8333, 0.1667, 0.525], ["Ga", 0.0, 0.5, 0.4836], ["Ga", 0.1667, 0.8333, 0.4836], ["Ga", 0.0, 0.0, 0.4836], ["Ga", 0.1667, 0.3333, 0.4836], ["Ga", 0.3333, 0.6667, 0.4836], ["Ga", 0.3333, 0.1667, 0.4836], ["Ga", 0.5, 0.5, 0.4836], ["Ga", 0.6667, 0.8333, 0.4836], ["Ga", 0.5, 0.0, 0.4836], ["Ga", 0.6667, 0.3333, 0.4836], ["Ga", 0.8333, 0.6667, 0.4836], ["Ga", 0.8333, 0.1667, 0.4836], ["N", 0.1667, 0.6667, 0.4701], ["N", 0.3333, 1.0, 0.4701], ["N", 0.1667, 0.1667, 0.4701], ["N", 0.3333, 0.5, 0.4701], ["N", 0.5, 0.8333, 0.4701], ["N", 0.5, 0.3333, 0.4701], ["N", 0.6667, 0.6667, 0.4701], ["N", 0.8333, 1.0, 0.4701], ["N", 0.6667, 0.1667, 0.4701], ["N", 0.8333, 0.5, 0.4701], ["N", 0.0, 0.8333, 0.4701], ["N", 1.0, 0.3333, 0.4701], ["Ga", 0.1667, 0.6667, 0.4287], ["Ga", 0.3333, 1.0, 0.4287], ["Ga", 0.1667, 0.1667, 0.4287], ["Ga", 0.3333, 0.5, 0.4287], ["Ga", 0.5, 0.8333, 0.4287], ["Ga", 0.5, 0.3333, 0.4287], ["Ga", 0.6667, 0.6667, 0.4287], ["Ga", 0.8333, 1.0, 0.4287], ["Ga", 0.6667, 0.1667, 0.4287], ["Ga", 0.8333, 0.5, 0.4287], ["Ga", 0.0, 0.8333, 0.4287], ["Ga", 1.0, 0.3333, 0.4287], ["N", 0.0, 0.5, 0.4152], ["N", 0.1667, 0.8333, 0.4152], ["N", 0.0, 0.0, 0.4152], ["N", 0.1667, 0.3333, 0.4152], ["N", 0.3333, 0.6667, 0.4152], ["N", 0.3333, 0.1667, 0.4152], ["N", 0.5, 0.5, 0.4152], ["N", 0.6667, 0.8333, 0.4152], ["N", 0.5, 0.0, 0.4152], ["N", 0.6667, 0.3333, 0.4152], ["N", 0.8333, 0.6667, 0.4152], ["N", 0.8333, 0.1667, 0.4152], ["Ga", 0.0, 0.5, 0.3738], ["Ga", 0.1667, 0.8333, 0.3738], ["Ga", 0.0, 0.0, 0.3738], ["Ga", 0.1667, 0.3333, 0.3738], ["Ga", 0.3333, 0.6667, 0.3738], ["Ga", 0.3333, 0.1667, 0.3738], ["Ga", 0.5, 0.5, 0.3738], ["Ga", 0.6667, 0.8333, 0.3738], ["Ga", 0.5, 0.0, 0.3738], ["Ga", 0.6667, 0.3333, 0.3738], ["Ga", 0.8333, 0.6667, 0.3738], ["Ga", 0.8333, 0.1667, 0.3738], ["N", 0.1667, 0.6667, 0.3602], ["N", 0.3333, 1.0, 0.3602], ["N", 0.1667, 0.1667, 0.3602], ["N", 0.3333, 0.5, 0.3602], ["N", 0.5, 0.8333, 0.3602], ["N", 0.5, 0.3333, 0.3602], ["N", 0.6667, 0.6667, 0.3602], ["N", 0.8333, 1.0, 0.3602], ["N", 0.6667, 0.1667, 0.3602], ["N", 0.8333, 0.5, 0.3602], ["N", 0.0, 0.8333, 0.3602], ["N", 1.0, 0.3333, 0.3602], ["H", 0.3333, 1.0, 0.3386], ["H", 0.1667, 0.1667, 0.3386], ["H", 0.3333, 0.5, 0.3386], ["H", 0.5, 0.8333, 0.3386], ["H", 0.6667, 0.6667, 0.3386], ["H", 0.6667, 0.1667, 0.3386], ["H", 0.8333, 0.5, 0.3386], ["H", 0.0, 0.8333, 0.3386], ["H", 1.0, 0.3333, 0.3386], ["Ga", 0.997, 0.4983, 0.9959], ["Ga", 0.1658, 0.8299, 0.0015], ["Ga", 0.9965, 0.9963, 0.0035], ["Ga", 0.1714, 0.3265, 0.0009], ["Ga", 0.3361, 0.6786, 0.9958], ["Ga", 0.3273, 0.1539, 0.0011], ["Ga", 0.5011, 0.4968, 0.0054], ["Ga", 0.6567, 0.8158, 0.9965], ["Ga", 0.5207, 0.0173, 0.9998], ["Ga", 0.6712, 0.3221, 1.0], ["Ga", 0.8363, 0.6756, 0.0026], ["Ga", 0.8436, 0.166, 0.0016], ["N", 0.1662, 0.662, 0.0117], ["N", 0.3418, 0.997, 0.0137], ["N", 0.1682, 0.163, 0.0157], ["N", 0.3356, 0.5038, 0.0109], ["N", 0.5045, 0.838, 0.0112], ["N", 0.5001, 0.3261, 0.0103], ["N", 0.663, 0.6626, 0.0152], ["N", 0.8235, 0.9872, 0.0131], ["N", 0.6836, 0.1732, 0.0171], ["N", 0.83, 0.5, 0.0122], ["N", 0.0037, 0.8327, 0.0166], ["N", 0.0094, 0.338, 0.0128], ["Ga", 0.1663, 0.6653, 0.054], ["Ga", 0.3345, 0.9989, 0.0551], ["Ga", 0.1666, 0.1662, 0.0563], ["Ga", 0.3319, 0.5012, 0.0548], ["Ga", 0.5011, 0.8343, 0.0538], ["Ga", 0.5005, 0.3313, 0.0555], ["Ga", 0.6678, 0.6685, 0.0563], ["Ga", 0.8309, 0.9978, 0.055], ["Ga", 0.6684, 0.1671, 0.0568], ["Ga", 0.8337, 0.4998, 0.0544], ["Ga", 0.001, 0.8333, 0.0567], ["Ga", 0.0008, 0.3347, 0.0546], ["N", 0.0, 0.5, 0.0685], ["N", 0.1667, 0.8333, 0.0685], ["N", 0.0, 0.0, 0.0685], ["N", 0.1667, 0.3333, 0.0685], ["N", 0.3333, 0.6667, 0.0685], ["N", 0.3333, 0.1667, 0.0685], ["N", 0.5, 0.5, 0.0685], ["N", 0.6667, 0.8333, 0.0685], ["N", 0.5, 0.0, 0.0685], ["N", 0.6667, 0.3333, 0.0685], ["N", 0.8333, 0.6667, 0.0685], ["N", 0.8333, 0.1667, 0.0685], ["Ga", 0.0, 0.5, 0.1099], ["Ga", 0.1667, 0.8333, 0.1099], ["Ga", 0.0, 0.0, 0.1099], ["Ga", 0.1667, 0.3333, 0.1099], ["Ga", 0.3333, 0.6667, 0.1099], ["Ga", 0.3333, 0.1667, 0.1099], ["Ga", 0.5, 0.5, 0.1099], ["Ga", 0.6667, 0.8333, 0.1099], ["Ga", 0.5, 0.0, 0.1099], ["Ga", 0.6667, 0.3333, 0.1099], ["Ga", 0.8333, 0.6667, 0.1099], ["Ga", 0.8333, 0.1667, 0.1099], ["N", 0.1667, 0.6667, 0.1234], ["N", 0.3333, 1.0, 0.1234], ["N", 0.1667, 0.1667, 0.1234], ["N", 0.3333, 0.5, 0.1234], ["N", 0.5, 0.8333, 0.1234], ["N", 0.5, 0.3333, 0.1234], ["N", 0.6667, 0.6667, 0.1234], ["N", 0.8333, 1.0, 0.1234], ["N", 0.6667, 0.1667, 0.1234], ["N", 0.8333, 0.5, 0.1234], ["N", 0.0, 0.8333, 0.1234], ["N", 1.0, 0.3333, 0.1234], ["Ga", 0.1667, 0.6667, 0.1648], ["Ga", 0.3333, 1.0, 0.1648], ["Ga", 0.1667, 0.1667, 0.1648], ["Ga", 0.3333, 0.5, 0.1648], ["Ga", 0.5, 0.8333, 0.1648], ["Ga", 0.5, 0.3333, 0.1648], ["Ga", 0.6667, 0.6667, 0.1648], ["Ga", 0.8333, 1.0, 0.1648], ["Ga", 0.6667, 0.1667, 0.1648], ["Ga", 0.8333, 0.5, 0.1648], ["Ga", 0.0, 0.8333, 0.1648], ["Ga", 1.0, 0.3333, 0.1648], ["N", 0.0, 0.5, 0.1784], ["N", 0.1667, 0.8333, 0.1784], ["N", 0.0, 0.0, 0.1784], ["N", 0.1667, 0.3333, 0.1784], ["N", 0.3333, 0.6667, 0.1784], ["N", 0.3333, 0.1667, 0.1784], ["N", 0.5, 0.5, 0.1784], ["N", 0.6667, 0.8333, 0.1784], ["N", 0.5, 0.0, 0.1784], ["N", 0.6667, 0.3333, 0.1784], ["N", 0.8333, 0.6667, 0.1784], ["N", 0.8333, 0.1667, 0.1784], ["Ga", 0.0, 0.5, 0.2198], ["Ga", 0.1667, 0.8333, 0.2198], ["Ga", 0.0, 0.0, 0.2198], ["Ga", 0.1667, 0.3333, 0.2198], ["Ga", 0.3333, 0.6667, 0.2198], ["Ga", 0.3333, 0.1667, 0.2198], ["Ga", 0.5, 0.5, 0.2198], ["Ga", 0.6667, 0.8333, 0.2198], ["Ga", 0.5, 0.0, 0.2198], ["Ga", 0.6667, 0.3333, 0.2198], ["Ga", 0.8333, 0.6667, 0.2198], ["Ga", 0.8333, 0.1667, 0.2198], ["N", 0.1667, 0.6667, 0.2333], ["N", 0.3333, 1.0, 0.2333], ["N", 0.1667, 0.1667, 0.2333], ["N", 0.3333, 0.5, 0.2333], ["N", 0.5, 0.8333, 0.2333], ["N", 0.5, 0.3333, 0.2333], ["N", 0.6667, 0.6667, 0.2333], ["N", 0.8333, 1.0, 0.2333], ["N", 0.6667, 0.1667, 0.2333], ["N", 0.8333, 0.5, 0.2333], ["N", 0.0, 0.8333, 0.2333], ["N", 1.0, 0.3333, 0.2333], ["H", 0.3333, 1.0, 0.2549], ["H", 0.1667, 0.1667, 0.2549], ["H", 0.3333, 0.5, 0.2549], ["H", 0.5, 0.8333, 0.2549], ["H", 0.6667, 0.6667, 0.2549], ["H", 0.6667, 0.1667, 0.2549], ["H", 0.8333, 0.5, 0.2549], ["H", 0.0, 0.8333, 0.2549], ["H", 1.0, 0.3333, 0.2549], ["N", 0.0552, 0.2168, 0.8331], ["N", 0.3641, 0.7213, 0.6347], ["B", 0.06, 0.3016, 0.8101], ["B", 0.0595, 0.7496, 0.6721], ["N", 0.0169, 0.0283, 0.6351], ["N", 0.1677, 0.2703, 0.9597], ["B", 0.8911, 0.3229, 0.8844], ["N", 0.1512, 0.792, 0.6979], ["N", 0.5216, 0.4474, 0.8973], ["Al", 0.9067, 0.6322, 0.9429], ["N", 0.0538, 0.3765, 0.7421], ["N", 0.8694, 0.1708, 0.9609], ["N", 0.6064, 0.1318, 0.9648], ["N", 0.7251, 0.2718, 0.7783], ["N", 0.2263, 0.1811, 0.6981], ["N", 0.6406, 0.0061, 0.9315], ["N", 0.2725, 0.722, 0.9059], ["B", 0.2701, 0.7331, 0.7632], ["N", 0.5711, 0.3545, 0.7958], ["B", 0.5669, 0.8402, 0.7006], ["B", 0.331, 0.7759, 0.9343], ["B", 0.9759, 0.1251, 0.6491], ["B", 0.7624, 0.0166, 0.7719], ["N", 0.9379, 0.8325, 0.8091], ["N", 0.8266, 0.8943, 0.9255], ["B", 0.3773, 0.016, 0.6428], ["B", 0.8116, 0.7311, 0.8233], ["N", 0.9098, 0.6549, 0.6816], ["B", 0.7158, 0.4643, 0.8472], ["N", 0.466, 0.7923, 0.7239], ["N", 0.8615, 0.8009, 0.8733], ["N", 0.8576, 0.296, 0.7075], ["B", 0.5083, 0.1329, 0.7045], ["N", 0.0935, 0.4268, 0.6573], ["B", 0.6882, 0.337, 0.8013], ["B", 0.2041, 0.3959, 0.6552], ["B", 0.1659, 0.4578, 0.7616], ["N", 0.2734, 0.6047, 0.7545], ["N", 0.1587, 0.9987, 0.7355], ["N", 0.3624, 0.6998, 0.9551], ["B", 0.2643, 0.8666, 0.7984], ["B", 0.2452, 0.2016, 0.947], ["N", 0.0289, 0.1328, 0.7309], ["B", 0.7976, 0.6606, 0.6671], ["B", 0.2022, 0.9147, 0.7534], ["B", 0.2516, 0.0781, 0.7133], ["N", 0.474, 0.3714, 0.708], ["B", 0.9278, 0.5583, 0.8902], ["B", 0.1266, 0.676, 0.8975], ["N", 0.1857, 0.7767, 0.7476], ["N", 0.3356, 0.6892, 0.8549], ["N", 0.3799, 0.9314, 0.9407], ["B", 0.1765, 0.0328, 0.7946], ["N", 0.2517, 0.9722, 0.7809], ["B", 0.0811, 0.1516, 0.7011], ["N", 0.558, 0.4049, 0.8466], ["B", 0.8568, 0.3231, 0.8322], ["N", 0.8026, 0.9383, 0.7895], ["N", 0.7161, 0.7869, 0.8326], ["B", 0.9306, 0.1569, 0.8516], ["N", 0.8023, 0.6142, 0.8368], ["N", 0.3571, 0.8197, 0.7861], ["N", 0.8292, 0.7339, 0.9644], ["B", 0.0114, 0.2487, 0.9522], ["N", 0.9111, 0.194, 0.634], ["N", 0.502, 0.4713, 0.6294], ["N", 0.7764, 0.5773, 0.6338], ["B", 0.3739, 0.724, 0.8847], ["B", 0.6671, 0.5065, 0.9036], ["N", 0.2671, 0.093, 0.9608], ["N", 0.0759, 0.3832, 0.9383], ["B", 0.5016, 0.7767, 0.6446], ["N", 0.355, 0.3145, 0.8073], ["B", 0.6177, 0.4441, 0.6966], ["N", 0.7361, 0.4318, 0.704], ["N", 0.8821, 0.2645, 0.8586], ["N", 0.173, 0.379, 0.7874], ["B", 0.3889, 0.6485, 0.7356], ["N", 0.3346, 0.9003, 0.6626], ["B", 0.8823, 0.8752, 0.9508], ["Al", 0.5231, 0.7694, 0.8489], ["N", 0.4379, 0.5591, 0.7249], ["B", 0.6279, 0.5155, 0.6439], ["B", 0.2506, 0.1972, 0.8932], ["B", 0.2789, 0.9587, 0.952], ["N", 0.6116, 0.1886, 0.6818], ["N", 0.9289, 0.4482, 0.6346], ["N", 0.7167, 0.5594, 0.931], ["B", 0.6874, 0.8083, 0.6555], ["B", 0.2832, 0.9111, 0.6897], ["B", 0.3408, 0.3151, 0.6921], ["B", 0.0637, 0.5369, 0.6498], ["N", 0.3321, 0.4182, 0.6723], ["N", 0.7753, 0.5241, 0.8806], ["N", 0.1281, 0.6809, 0.652], ["B", 0.8806, 0.551, 0.7019], ["N", 0.9018, 0.398, 0.907], ["B", 0.1461, 0.0029, 0.6425], ["N", 0.994, 0.5547, 0.7186], ["B", 0.5075, 0.8786, 0.7895], ["B", 0.4932, 0.3616, 0.8205], ["N", 0.3256, 0.2722, 0.8683], ["N", 0.9299, 0.3119, 0.8068], ["B", 0.64, 0.2176, 0.7545], ["B", 0.2122, 0.4017, 0.9424], ["N", 0.2847, 0.0682, 0.6326], ["Al", 0.177, 0.6802, 0.8444], ["B", 0.9867, 0.2221, 0.7466], ["Al", 0.1698, 0.1496, 0.8485], ["N", 0.5878, 0.6943, 0.9549], ["B", 0.5837, 0.917, 0.7368], ["N", 0.5713, 0.8702, 0.8148], ["N", 0.0633, 0.8737, 0.6567], ["Al", 0.6487, 0.8555, 0.9178], ["B", 0.7267, 0.1124, 0.9517], ["B", 0.9732, 0.415, 0.7228], ["N", 0.1194, 0.0825, 0.8871], ["N", 0.5677, 0.1724, 0.7322], ["N", 0.3823, 0.3668, 0.7603], ["B", 0.8242, 0.6636, 0.8654], ["B", 0.0792, 0.0555, 0.7486], ["N", 0.6788, 0.9681, 0.7118], ["Al", 0.8396, 0.1228, 0.7026], ["N", 0.6743, 0.3232, 0.6354], ["B", 0.8453, 0.2559, 0.7824], ["B", 0.6032, 0.1913, 0.6497], ["N", 0.1584, 0.7929, 0.819], ["B", 0.4086, 0.4065, 0.9184], ["N", 0.6426, 0.5518, 0.675], ["N", 0.1657, 0.0188, 0.8247], ["B", 0.6944, 0.6498, 0.9487], ["Al", 0.4908, 0.5767, 0.688], ["B", 0.3684, 0.4046, 0.6416], ["N", 0.5578, 0.762, 0.6746], ["B", 0.4314, 0.4338, 0.7334], ["N", 0.5245, 0.7752, 0.8888], ["B", 0.2944, 0.3636, 0.7862], ["B", 0.081, 0.8702, 0.8208], ["N", 0.0656, 0.0441, 0.7789], ["B", 0.1185, 0.9698, 0.9622], ["B", 0.9617, 0.3334, 0.6428], ["N", 0.0081, 0.6716, 0.9113], ["N", 0.5148, 0.0751, 0.6313], ["B", 0.4659, 0.3748, 0.8705], ["N", 0.3561, 0.0463, 0.703], ["N", 0.2316, 0.3447, 0.6299], ["N", 0.0046, 0.9885, 0.9634], ["N", 0.3621, 0.4899, 0.9344], ["B", 0.7974, 0.4529, 0.6368], ["B", 0.9363, 0.9443, 0.793], ["N", 0.1411, 0.8515, 0.9612], ["N", 0.9836, 0.1346, 0.6798], ["B", 0.1116, 0.7038, 0.7216], ["N", 0.7554, 0.3677, 0.8286], ["N", 0.6339, 0.8326, 0.6305], ["Al", 0.9435, 0.9622, 0.8949], ["B", 0.2757, 0.7629, 0.6499], ["B", 0.8167, 0.8768, 0.8557], ["B", 0.9479, 0.8924, 0.6521], ["B", 0.6974, 0.869, 0.8112], ["B", 0.5294, 0.0232, 0.9429], ["N", 0.8612, 0.0186, 0.8628], ["N", 0.8636, 0.1597, 0.7629], ["N", 0.8101, 0.8009, 0.6609], ["N", 0.0514, 0.5987, 0.8712], ["B", 0.7338, 0.3001, 0.6993], ["N", 0.611, 0.9509, 0.7659], ["B", 0.4394, 0.6283, 0.947], ["N", 0.3118, 0.2577, 0.9208], ["B", 0.4461, 0.3284, 0.7822], ["B", 0.9742, 0.4337, 0.9346], ["N", 0.9479, 0.4991, 0.9577]]}, "structure_after_r2scan": {"lattice_angstrom": [[9.567, 5.524, 0.0], [-9.567, 5.524, 0.0], [0.0, 0.0, 47.273]], "sites_fractional": [["Ga", 0.9873, 0.4933, 0.5917], ["Ga", 0.1628, 0.832, 0.5891], ["Ga", 0.9957, 0.0034, 0.5937], ["Ga", 0.1725, 0.3368, 0.5922], ["Ga", 0.334, 0.6745, 0.595], ["Ga", 0.3245, 0.1547, 0.5956], ["Ga", 0.4982, 0.4967, 0.5912], ["Ga", 0.6601, 0.834, 0.5923], ["Ga", 0.5044, 0.0095, 0.5947], ["Ga", 0.6556, 0.3212, 0.5944], ["Ga", 0.8199, 0.6532, 0.5944], ["Ga", 0.839, 0.1675, 0.5947], ["N", 0.1596, 0.6619, 0.581], ["N", 0.3306, 0.9949, 0.5788], ["N", 0.1647, 0.1642, 0.5797], ["N", 0.3361, 0.5089, 0.5794], ["N", 0.4963, 0.8392, 0.5794], ["N", 0.4909, 0.3222, 0.5802], ["N", 0.6643, 0.6678, 0.5794], ["N", 0.8305, 0.999, 0.5799], ["N", 0.6745, 0.1674, 0.5798], ["N", 0.8239, 0.4926, 0.5783], ["N", 0.9918, 0.8291, 0.5824], ["N", 0.004, 0.3355, 0.5796], ["Ga", 0.1665, 0.6651, 0.5385], ["Ga", 0.3348, 0.0008, 0.5381], ["Ga", 0.1673, 0.1665, 0.5387], ["Ga", 0.3338, 0.5018, 0.5385], ["Ga", 0.4992, 0.8346, 0.5387], ["Ga", 0.4989, 0.3309, 0.5389], ["Ga", 0.6666, 0.6672, 0.5384], ["Ga", 0.8327, 0.0004, 0.5386], ["Ga", 0.6681, 0.1669, 0.5389], ["Ga", 0.8315, 0.4987, 0.538], ["Ga", 0.9975, 0.8327, 0.5389], ["Ga", 0.0003, 0.3331, 0.5385], ["N", 0.0, 0.5, 0.525], ["N", 0.1667, 0.8333, 0.525], ["N", 0.0, 0.0, 0.525], ["N", 0.1667, 0.3333, 0.525], ["N", 0.3333, 0.6667, 0.525], ["N", 0.3333, 0.1667, 0.525], ["N", 0.5, 0.5, 0.525], ["N", 0.6667, 0.8333, 0.525], ["N", 0.5, 0.0, 0.525], ["N", 0.6667, 0.3333, 0.525], ["N", 0.8333, 0.6667, 0.525], ["N", 0.8333, 0.1667, 0.525], ["Ga", 0.0, 0.5, 0.4836], ["Ga", 0.1667, 0.8333, 0.4836], ["Ga", 0.0, 0.0, 0.4836], ["Ga", 0.1667, 0.3333, 0.4836], ["Ga", 0.3333, 0.6667, 0.4836], ["Ga", 0.3333, 0.1667, 0.4836], ["Ga", 0.5, 0.5, 0.4836], ["Ga", 0.6667, 0.8333, 0.4836], ["Ga", 0.5, 0.0, 0.4836], ["Ga", 0.6667, 0.3333, 0.4836], ["Ga", 0.8333, 0.6667, 0.4836], ["Ga", 0.8333, 0.1667, 0.4836], ["N", 0.1667, 0.6667, 0.4701], ["N", 0.3333, 1.0, 0.4701], ["N", 0.1667, 0.1667, 0.4701], ["N", 0.3333, 0.5, 0.4701], ["N", 0.5, 0.8333, 0.4701], ["N", 0.5, 0.3333, 0.4701], ["N", 0.6667, 0.6667, 0.4701], ["N", 0.8333, 1.0, 0.4701], ["N", 0.6667, 0.1667, 0.4701], ["N", 0.8333, 0.5, 0.4701], ["N", 0.0, 0.8333, 0.4701], ["N", 1.0, 0.3333, 0.4701], ["Ga", 0.1667, 0.6667, 0.4287], ["Ga", 0.3333, 1.0, 0.4287], ["Ga", 0.1667, 0.1667, 0.4287], ["Ga", 0.3333, 0.5, 0.4287], ["Ga", 0.5, 0.8333, 0.4287], ["Ga", 0.5, 0.3333, 0.4287], ["Ga", 0.6667, 0.6667, 0.4287], ["Ga", 0.8333, 1.0, 0.4287], ["Ga", 0.6667, 0.1667, 0.4287], ["Ga", 0.8333, 0.5, 0.4287], ["Ga", 0.0, 0.8333, 0.4287], ["Ga", 1.0, 0.3333, 0.4287], ["N", 0.0, 0.5, 0.4152], ["N", 0.1667, 0.8333, 0.4152], ["N", 0.0, 0.0, 0.4152], ["N", 0.1667, 0.3333, 0.4152], ["N", 0.3333, 0.6667, 0.4152], ["N", 0.3333, 0.1667, 0.4152], ["N", 0.5, 0.5, 0.4152], ["N", 0.6667, 0.8333, 0.4152], ["N", 0.5, 0.0, 0.4152], ["N", 0.6667, 0.3333, 0.4152], ["N", 0.8333, 0.6667, 0.4152], ["N", 0.8333, 0.1667, 0.4152], ["Ga", 0.0, 0.5, 0.3738], ["Ga", 0.1667, 0.8333, 0.3738], ["Ga", 0.0, 0.0, 0.3738], ["Ga", 0.1667, 0.3333, 0.3738], ["Ga", 0.3333, 0.6667, 0.3738], ["Ga", 0.3333, 0.1667, 0.3738], ["Ga", 0.5, 0.5, 0.3738], ["Ga", 0.6667, 0.8333, 0.3738], ["Ga", 0.5, 0.0, 0.3738], ["Ga", 0.6667, 0.3333, 0.3738], ["Ga", 0.8333, 0.6667, 0.3738], ["Ga", 0.8333, 0.1667, 0.3738], ["N", 0.1667, 0.6667, 0.3602], ["N", 0.3333, 1.0, 0.3602], ["N", 0.1667, 0.1667, 0.3602], ["N", 0.3333, 0.5, 0.3602], ["N", 0.5, 0.8333, 0.3602], ["N", 0.5, 0.3333, 0.3602], ["N", 0.6667, 0.6667, 0.3602], ["N", 0.8333, 1.0, 0.3602], ["N", 0.6667, 0.1667, 0.3602], ["N", 0.8333, 0.5, 0.3602], ["N", 0.0, 0.8333, 0.3602], ["N", 1.0, 0.3333, 0.3602], ["H", 0.3333, 1.0, 0.3386], ["H", 0.1667, 0.1667, 0.3386], ["H", 0.3333, 0.5, 0.3386], ["H", 0.5, 0.8333, 0.3386], ["H", 0.6667, 0.6667, 0.3386], ["H", 0.6667, 0.1667, 0.3386], ["H", 0.8333, 0.5, 0.3386], ["H", 0.0, 0.8333, 0.3386], ["H", 1.0, 0.3333, 0.3386], ["Ga", 0.9924, 0.4996, 0.9964], ["Ga", 0.1646, 0.832, 0.001], ["Ga", 0.9954, 0.9982, 0.0022], ["Ga", 0.1715, 0.3306, 0.001], ["Ga", 0.3357, 0.682, 0.9963], ["Ga", 0.3275, 0.1591, 0.0005], ["Ga", 0.5056, 0.5132, 0.9991], ["Ga", 0.6543, 0.814, 0.9986], ["Ga", 0.5201, 0.0202, 0.9998], ["Ga", 0.6681, 0.3211, 0.9974], ["Ga", 0.8341, 0.676, 0.0028], ["Ga", 0.8417, 0.1675, 0.0017], ["N", 0.1647, 0.6649, 0.012], ["N", 0.3414, 0.0009, 0.0134], ["N", 0.1662, 0.1642, 0.0154], ["N", 0.3353, 0.5077, 0.0113], ["N", 0.5038, 0.8416, 0.0121], ["N", 0.4998, 0.3341, 0.0091], ["N", 0.6652, 0.6644, 0.0169], ["N", 0.8242, 0.9895, 0.0132], ["N", 0.6835, 0.1759, 0.0171], ["N", 0.8262, 0.4997, 0.0128], ["N", 0.0033, 0.8353, 0.0162], ["N", 0.0081, 0.3398, 0.0132], ["Ga", 0.1662, 0.6655, 0.0538], ["Ga", 0.3346, 0.9997, 0.0547], ["Ga", 0.1665, 0.1663, 0.0558], ["Ga", 0.3337, 0.5018, 0.0538], ["Ga", 0.5009, 0.8348, 0.054], ["Ga", 0.5012, 0.3342, 0.0535], ["Ga", 0.6667, 0.6669, 0.0565], ["Ga", 0.8309, 0.9977, 0.0547], ["Ga", 0.6686, 0.168, 0.0565], ["Ga", 0.8321, 0.4991, 0.054], ["Ga", 0.0005, 0.8334, 0.0561], ["Ga", 0.001, 0.3352, 0.0544], ["N", 0.0, 0.5, 0.0685], ["N", 0.1667, 0.8333, 0.0685], ["N", 0.0, 0.0, 0.0685], ["N", 0.1667, 0.3333, 0.0685], ["N", 0.3333, 0.6667, 0.0685], ["N", 0.3333, 0.1667, 0.0685], ["N", 0.5, 0.5, 0.0685], ["N", 0.6667, 0.8333, 0.0685], ["N", 0.5, 0.0, 0.0685], ["N", 0.6667, 0.3333, 0.0685], ["N", 0.8333, 0.6667, 0.0685], ["N", 0.8333, 0.1667, 0.0685], ["Ga", 0.0, 0.5, 0.1099], ["Ga", 0.1667, 0.8333, 0.1099], ["Ga", 0.0, 0.0, 0.1099], ["Ga", 0.1667, 0.3333, 0.1099], ["Ga", 0.3333, 0.6667, 0.1099], ["Ga", 0.3333, 0.1667, 0.1099], ["Ga", 0.5, 0.5, 0.1099], ["Ga", 0.6667, 0.8333, 0.1099], ["Ga", 0.5, 0.0, 0.1099], ["Ga", 0.6667, 0.3333, 0.1099], ["Ga", 0.8333, 0.6667, 0.1099], ["Ga", 0.8333, 0.1667, 0.1099], ["N", 0.1667, 0.6667, 0.1234], ["N", 0.3333, 1.0, 0.1234], ["N", 0.1667, 0.1667, 0.1234], ["N", 0.3333, 0.5, 0.1234], ["N", 0.5, 0.8333, 0.1234], ["N", 0.5, 0.3333, 0.1234], ["N", 0.6667, 0.6667, 0.1234], ["N", 0.8333, 1.0, 0.1234], ["N", 0.6667, 0.1667, 0.1234], ["N", 0.8333, 0.5, 0.1234], ["N", 0.0, 0.8333, 0.1234], ["N", 1.0, 0.3333, 0.1234], ["Ga", 0.1667, 0.6667, 0.1648], ["Ga", 0.3333, 1.0, 0.1648], ["Ga", 0.1667, 0.1667, 0.1648], ["Ga", 0.3333, 0.5, 0.1648], ["Ga", 0.5, 0.8333, 0.1648], ["Ga", 0.5, 0.3333, 0.1648], ["Ga", 0.6667, 0.6667, 0.1648], ["Ga", 0.8333, 1.0, 0.1648], ["Ga", 0.6667, 0.1667, 0.1648], ["Ga", 0.8333, 0.5, 0.1648], ["Ga", 0.0, 0.8333, 0.1648], ["Ga", 1.0, 0.3333, 0.1648], ["N", 0.0, 0.5, 0.1784], ["N", 0.1667, 0.8333, 0.1784], ["N", 0.0, 0.0, 0.1784], ["N", 0.1667, 0.3333, 0.1784], ["N", 0.3333, 0.6667, 0.1784], ["N", 0.3333, 0.1667, 0.1784], ["N", 0.5, 0.5, 0.1784], ["N", 0.6667, 0.8333, 0.1784], ["N", 0.5, 0.0, 0.1784], ["N", 0.6667, 0.3333, 0.1784], ["N", 0.8333, 0.6667, 0.1784], ["N", 0.8333, 0.1667, 0.1784], ["Ga", 0.0, 0.5, 0.2198], ["Ga", 0.1667, 0.8333, 0.2198], ["Ga", 0.0, 0.0, 0.2198], ["Ga", 0.1667, 0.3333, 0.2198], ["Ga", 0.3333, 0.6667, 0.2198], ["Ga", 0.3333, 0.1667, 0.2198], ["Ga", 0.5, 0.5, 0.2198], ["Ga", 0.6667, 0.8333, 0.2198], ["Ga", 0.5, 0.0, 0.2198], ["Ga", 0.6667, 0.3333, 0.2198], ["Ga", 0.8333, 0.6667, 0.2198], ["Ga", 0.8333, 0.1667, 0.2198], ["N", 0.1667, 0.6667, 0.2333], ["N", 0.3333, 1.0, 0.2333], ["N", 0.1667, 0.1667, 0.2333], ["N", 0.3333, 0.5, 0.2333], ["N", 0.5, 0.8333, 0.2333], ["N", 0.5, 0.3333, 0.2333], ["N", 0.6667, 0.6667, 0.2333], ["N", 0.8333, 1.0, 0.2333], ["N", 0.6667, 0.1667, 0.2333], ["N", 0.8333, 0.5, 0.2333], ["N", 0.0, 0.8333, 0.2333], ["N", 1.0, 0.3333, 0.2333], ["H", 0.3333, 1.0, 0.2549], ["H", 0.1667, 0.1667, 0.2549], ["H", 0.3333, 0.5, 0.2549], ["H", 0.5, 0.8333, 0.2549], ["H", 0.6667, 0.6667, 0.2549], ["H", 0.6667, 0.1667, 0.2549], ["H", 0.8333, 0.5, 0.2549], ["H", 0.0, 0.8333, 0.2549], ["H", 1.0, 0.3333, 0.2549], ["N", 0.0187, 0.2038, 0.8359], ["N", 0.3525, 0.7268, 0.6348], ["B", 0.0319, 0.2933, 0.8122], ["B", 0.0458, 0.7551, 0.6737], ["N", 0.0043, 0.0297, 0.6354], ["N", 0.1622, 0.2762, 0.9603], ["B", 0.8603, 0.3172, 0.8866], ["N", 0.138, 0.7956, 0.699], ["N", 0.5067, 0.4496, 0.897], ["Al", 0.885, 0.6207, 0.9431], ["N", 0.0391, 0.3785, 0.743], ["N", 0.8667, 0.1778, 0.9615], ["N", 0.6053, 0.1424, 0.9657], ["N", 0.7073, 0.2761, 0.7788], ["N", 0.2132, 0.1904, 0.6996], ["N", 0.652, 0.0546, 0.9266], ["N", 0.2587, 0.7286, 0.9074], ["B", 0.2513, 0.7351, 0.7645], ["N", 0.557, 0.3651, 0.7957], ["B", 0.5473, 0.8439, 0.7015], ["B", 0.3303, 0.7862, 0.9347], ["B", 0.9643, 0.1288, 0.6494], ["B", 0.7431, 0.0193, 0.7718], ["N", 0.9172, 0.8378, 0.81], ["N", 0.8025, 0.8959, 0.9272], ["B", 0.3651, 0.0148, 0.6435], ["B", 0.7901, 0.7422, 0.824], ["N", 0.8951, 0.6647, 0.6837], ["B", 0.6977, 0.4687, 0.8469], ["N", 0.4448, 0.7954, 0.7245], ["N", 0.8412, 0.8051, 0.8746], ["N", 0.8441, 0.2966, 0.7076], ["B", 0.4918, 0.1355, 0.705], ["N", 0.0838, 0.4313, 0.6573], ["B", 0.674, 0.3475, 0.8011], ["B", 0.1947, 0.4007, 0.6555], ["B", 0.1472, 0.4576, 0.7634], ["N", 0.2554, 0.6063, 0.7561], ["N", 0.1389, 0.0005, 0.7357], ["N", 0.3673, 0.7116, 0.9557], ["B", 0.2448, 0.871, 0.7987], ["B", 0.2364, 0.205, 0.947], ["N", 0.0049, 0.1318, 0.7308], ["B", 0.7844, 0.6848, 0.676], ["B", 0.1831, 0.9172, 0.7539], ["B", 0.2353, 0.0829, 0.7144], ["N", 0.4625, 0.3783, 0.7089], ["B", 0.9195, 0.5939, 0.888], ["B", 0.1136, 0.6814, 0.8992], ["N", 0.1646, 0.7766, 0.7488], ["N", 0.3195, 0.698, 0.8556], ["N", 0.3856, 0.944, 0.9407], ["B", 0.1593, 0.0376, 0.7948], ["N", 0.2342, 0.977, 0.781], ["B", 0.0665, 0.1562, 0.7016], ["N", 0.5391, 0.3989, 0.8472], ["B", 0.8353, 0.3254, 0.833], ["N", 0.7832, 0.9421, 0.7895], ["N", 0.7031, 0.8068, 0.8342], ["B", 0.8983, 0.1564, 0.8553], ["N", 0.7681, 0.6201, 0.8374], ["N", 0.3387, 0.8237, 0.787], ["N", 0.8174, 0.7303, 0.9645], ["B", 0.0088, 0.2583, 0.9528], ["N", 0.9014, 0.1975, 0.634], ["N", 0.498, 0.4827, 0.6311], ["N", 0.762, 0.5692, 0.6312], ["B", 0.3622, 0.7415, 0.8849], ["B", 0.6504, 0.5061, 0.9041], ["N", 0.2612, 0.0979, 0.9608], ["N", 0.0708, 0.3933, 0.9395], ["B", 0.4903, 0.781, 0.6449], ["N", 0.3375, 0.3149, 0.8079], ["B", 0.6055, 0.4484, 0.6973], ["N", 0.7228, 0.4327, 0.7034], ["N", 0.8516, 0.264, 0.8597], ["N", 0.1496, 0.3755, 0.7895], ["B", 0.3685, 0.651, 0.7365], ["N", 0.3234, 0.9032, 0.6639], ["B", 0.8664, 0.8722, 0.9505], ["Al", 0.5052, 0.7886, 0.8489], ["N", 0.4204, 0.5633, 0.7258], ["B", 0.6287, 0.5324, 0.6447], ["B", 0.235, 0.1981, 0.8935], ["B", 0.2819, 0.9679, 0.9518], ["N", 0.5965, 0.188, 0.6823], ["N", 0.9226, 0.4528, 0.6334], ["N", 0.697, 0.5497, 0.9321], ["B", 0.674, 0.8156, 0.6572], ["B", 0.2689, 0.9144, 0.6908], ["B", 0.3293, 0.3216, 0.6931], ["B", 0.0534, 0.541, 0.6499], ["N", 0.3223, 0.4263, 0.6729], ["N", 0.762, 0.5311, 0.881], ["N", 0.1144, 0.6847, 0.6527], ["B", 0.8667, 0.5512, 0.7021], ["N", 0.8724, 0.3681, 0.9116], ["B", 0.1328, 0.0038, 0.6433], ["N", 0.9808, 0.5552, 0.7181], ["B", 0.4904, 0.8877, 0.79], ["B", 0.4755, 0.3602, 0.8209], ["N", 0.3034, 0.2772, 0.8686], ["N", 0.9069, 0.3088, 0.808], ["B", 0.622, 0.2203, 0.7552], ["B", 0.2047, 0.4074, 0.9418], ["N", 0.2708, 0.0655, 0.6328], ["Al", 0.1617, 0.6873, 0.8445], ["B", 0.9693, 0.2249, 0.7477], ["Al", 0.1466, 0.1471, 0.8496], ["N", 0.5601, 0.6523, 0.964], ["B", 0.5641, 0.9191, 0.7374], ["N", 0.558, 0.8907, 0.8157], ["N", 0.0503, 0.8785, 0.6584], ["Al", 0.6789, 0.9315, 0.9051], ["B", 0.7309, 0.1382, 0.9502], ["B", 0.9593, 0.4154, 0.7232], ["N", 0.1049, 0.0785, 0.8883], ["N", 0.5524, 0.1772, 0.7324], ["N", 0.3599, 0.3686, 0.7609], ["B", 0.7952, 0.6668, 0.8656], ["B", 0.0583, 0.0564, 0.749], ["N", 0.6615, 0.9689, 0.7125], ["Al", 0.8284, 0.1227, 0.705], ["N", 0.6692, 0.3188, 0.6358], ["B", 0.8259, 0.2582, 0.7831], ["B", 0.5935, 0.19, 0.6506], ["N", 0.1367, 0.7946, 0.8189], ["B", 0.3944, 0.409, 0.9177], ["N", 0.6348, 0.5666, 0.6768], ["N", 0.1464, 0.0212, 0.8249], ["B", 0.6772, 0.6371, 0.9513], ["Al", 0.4777, 0.5825, 0.6894], ["B", 0.3629, 0.4149, 0.6426], ["N", 0.5415, 0.7668, 0.6751], ["B", 0.4136, 0.4384, 0.7348], ["N", 0.5149, 0.8089, 0.888], ["B", 0.2714, 0.3603, 0.7877], ["B", 0.0597, 0.8725, 0.821], ["N", 0.0469, 0.0476, 0.7791], ["B", 0.1147, 0.969, 0.9615], ["B", 0.9531, 0.3376, 0.6425], ["N", 0.9925, 0.6797, 0.9124], ["N", 0.5015, 0.0737, 0.6316], ["B", 0.4468, 0.3751, 0.8704], ["N", 0.3388, 0.0508, 0.7035], ["N", 0.2262, 0.35, 0.6304], ["N", 0.998, 0.9842, 0.9619], ["N", 0.3513, 0.4953, 0.9333], ["B", 0.7873, 0.4534, 0.636], ["B", 0.9175, 0.9498, 0.7936], ["N", 0.1467, 0.8575, 0.9612], ["N", 0.9703, 0.137, 0.6799], ["B", 0.0966, 0.7055, 0.7225], ["N", 0.7429, 0.3803, 0.8283], ["N", 0.6245, 0.8345, 0.6312], ["Al", 0.9337, 0.9566, 0.898], ["B", 0.2628, 0.7663, 0.6508], ["B", 0.792, 0.8815, 0.8589], ["B", 0.9363, 0.8985, 0.6539], ["B", 0.6825, 0.885, 0.8121], ["B", 0.5344, 0.0457, 0.9409], ["N", 0.8232, 0.0187, 0.8709], ["N", 0.8452, 0.1629, 0.7635], ["N", 0.7988, 0.814, 0.6645], ["N", 0.0381, 0.6103, 0.8718], ["B", 0.7189, 0.2989, 0.7], ["N", 0.5919, 0.9553, 0.7661], ["B", 0.429, 0.6255, 0.9486], ["N", 0.2995, 0.26, 0.9207], ["B", 0.4297, 0.3366, 0.7828], ["B", 0.958, 0.4288, 0.9359], ["N", 0.9306, 0.4954, 0.9593]]}, "definitions": "The barrier for holes is the channel's valence edge less the insulator's, and that for electrons is the insulator's conduction edge less the channel's. By our own rule, the glass's valence edge passes over one filled level for every 20 anions, which in oxides usually puts it 0.2 to 0.7 eV under the highest, and with nitrogen can put it further. Its conduction edge passes over up to as many empty levels that are spread over fewer than ten atoms.", "notes_on_the_results": {"why_null": "Most of this design's stacks have no gap, so charge can cross their interfaces and pin the line-up. The mean barriers are left null, as are those of each stack with no gap."}, "run_times": ["r²SCAN and HSE06 on the channel's crystal (4 atoms): 11 s on 16 vCPUs (Intel Xeon).", "melt, quench and vibrations of the glass with PET-MAD, 6 runs (154 atoms): 3,188 to 6,088 s each on 4 vCPUs (AMD EPYC).", "r²SCAN relaxation of the glass in the DFT code, 5 runs (154 atoms): 129 to 346 s each on 16 vCPUs (AMD EPYC, Intel Xeon).", "levels of the glass in the DFT code, once with HSE06 and twice with dielectric-dependent PBE0, 5 runs (154 atoms): 174 to 491 s each on 16 vCPUs (AMD EPYC, Intel Xeon).", "r²SCAN relaxation of the glass in the DFT code, with no result: 272 s on 16 vCPUs (AMD EPYC).", "melt and quench of the insulator on the channel with PET-MAD, 10 runs (340 atoms): 1,468 to 4,563 s each on 16 vCPUs (AMD EPYC, Intel Xeon).", "r²SCAN relaxation of the stack in the DFT code, 10 runs (430 atoms): 308 to 1,244 s each on 16 vCPUs (AMD EPYC, Intel Xeon)."]}